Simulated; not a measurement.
{"material": "monolayer PdS₂ on Rh(111)", "family": "contacts to monolayer semiconductors", "design": {"channel": "PdS2", "contact": "Rh", "face": null}, "system": "monolayer PdS₂ on Rh(111)", "channel": "PdS₂", "contact": "Rh", "contact_structure": "fcc", "contact_face": "(111)", "method": "One unstrained sheet on a slab of the contact, relaxed in r²SCAN+rVV10 by our DFT code, with 0.1 eV of Gaussian smearing, from a structure that the learned potential PET-MAD had chosen and relaxed. The free sheet's HSE06 band edges, with spin–orbit shifts from r²SCAN in VASP, are placed by the electrostatic potential at the sheet's innermost atoms. The values are the cells' weighted mean.", "check_against_measurements": {"summary": "Against published spectra of 18 monolayers on clean conductors (such as those of Bruix et al.), hole barriers were 0.20 eV off (root mean square, and 0.64 at worst), and the change from one channel to another 0.13 eV off, while three monolayer transistors' electron barriers (Xing et al. and Liu et al.) were 0.16 to 0.63 eV under the calculated ones. The change from one contact to another is much less sure: in those spectra it was 0.23 eV off, no better than predicting no change (0.20), and in devices, mostly of thicker flakes that were calculated as one sheet, it was 0.34 eV off against 0.42, a gain that rests on one laboratory's series, with only 5 of 14 large calculated changes measured at half their size or more. One more measured contact gave no result, as its relaxation didn't settle. A later comparison, with one spectrum each of MoSSe, WSSe, PtTe₂, phosphorene, arsenene and PbI₂ (such as that of Sakano et al.), was worse: their hole barriers were 0.38 eV off (0.73 for phosphorene), and a change of channel 0.41 eV, against 0.73 for predicting none. Beyond those, only the dichalcogenides of Mo and W, PtSe₂, InSe and GaSe were compared. The other properties, the metallic compounds and most of the other contacts weren't.", "properties": {"electron barrier": {"bar": "missed, with an error of 0.23 eV in a change of contact in spectra, against 0.20 for predicting no change, though it met the bar in devices and, over all the spectra, for a change of channel", "least_change_taken_as_resolved": "0.45 eV"}, "hole barrier": {"bar": "missed, with an error of 0.23 eV in a change of contact in spectra, against 0.20 for predicting no change, though it met the bar in devices and, over all the spectra, for a change of channel", "least_change_taken_as_resolved": "0.45 eV"}}, "failed": {"a barrier's change between two contacts, against spectra": "an error in a change of 0.23 eV, against a bar of 0.40 and 0.20 for predicting no change, though it beat that against devices"}}, "limits": "This is an ideal, clean and static contact to an undoped sheet, unlike a metal that is evaporated straight onto one. The free sheet's edges are moved rigidly, which leaves out the contact's screening of the gap and the mixing of their states. Barriers read from transistors can be far lower. Only pure Fe, Co and Ni have spin, and no charge density wave is looked for. The sheet can shift one thin slab's work function by up to about 0.3 eV.", "caution": "Some of these results are doubtful; see the notes after them.", "definitions": "The electron barrier is the sheet's conduction edge less the Fermi level, and the hole barrier the Fermi level less its valence edge. The spacing is between the two facing planes of atoms. The work of separation parts the two without letting either relax.", "free_sheet": {"structure": "pentagonal", "lattice_A": [5.407, 5.526], "ionisation_energy_eV": 6.224, "electron_affinity_eV": 3.987}, "values": {"electron_barrier_eV": 0.745, "hole_barrier_eV": 1.492, "work_function_of_slab_underside_eV": 5.222, "vacuum_level_change_on_adding_sheet_eV": -0.112, "rigid_work_of_separation_J_per_m2": 2.163, "spacing_between_outer_planes_A": 2.003}, "cells": [{"contact_thickness": "4 planes", "contact_strains": [0.0095, -0.0072], "area_A2": 149.4, "weight": 0.5, "values": {"electron_barrier_eV": 0.744, "hole_barrier_eV": 1.493, "work_function_of_slab_underside_eV": 5.188, "vacuum_level_change_on_adding_sheet_eV": -0.073, "rigid_work_of_separation_J_per_m2": 2.166, "spacing_between_outer_planes_A": 2.001}, "largest_force_eV_per_A": 0.035, "structure_from_learned_potential": {"cell_A": [[5.407, 0.0, 0.0], [0.0, 27.63, 0.0], [0.0, 0.0, 24.06]], "symbols": ["S", "S", "Pd", "Pd", "S", "S", "S", "S", "Pd", "Pd", "S", "S", "S", "S", "Pd", "Pd", "S", "S", "S", "S", "Pd", "Pd", "S", "S", "S", "S", "Pd", "Pd", "S", "S", "Rh", "Rh", "Rh", "Rh", "Rh", "Rh", "Rh", "Rh", "Rh", "Rh", "Rh", "Rh", "Rh", "Rh", "Rh", "Rh", "Rh", "Rh", "Rh", "Rh", "Rh", "Rh", "Rh", "Rh", "Rh", "Rh", "Rh", "Rh", "Rh", "Rh", "Rh", "Rh", "Rh", "Rh", "Rh", "Rh", "Rh", "Rh", "Rh", "Rh", "Rh", "Rh", "Rh", "Rh", "Rh", "Rh", "Rh", "Rh", "Rh", "Rh", "Rh", "Rh", "Rh", "Rh", "Rh", "Rh", "Rh", "Rh", "Rh", "Rh", "Rh", "Rh", "Rh", "Rh", "Rh", "Rh", "Rh", "Rh", "Rh", "Rh", "Rh", "Rh", "Rh", "Rh", "Rh", "Rh", "Rh", "Rh", "Rh", "Rh", "Rh", "Rh", "Rh", "Rh", "Rh", "Rh", "Rh", "Rh", "Rh", "Rh", "Rh", "Rh", "Rh", "Rh", "Rh", "Rh"], "positions_A": [[0.017, 3.586, 16.96], [1.672, 6.368, 16.983], [2.159, 4.245, 16.218], [4.963, 6.992, 16.194], [2.728, 7.597, 15.314], [4.38, 4.85, 15.565], [0.107, 9.109, 16.968], [1.668, 11.886, 16.795], [2.202, 9.738, 16.1], [4.972, 12.53, 16.076], [2.82, 13.272, 15.68], [4.372, 10.326, 15.389], [0.004, 14.673, 16.901], [1.575, 17.515, 17.06], [2.113, 15.382, 16.33], [4.863, 18.153, 16.388], [2.709, 18.742, 15.751], [4.24, 16.042, 15.753], [-0.071, 20.3, 17.057], [1.543, 23.04, 16.964], [2.039, 20.894, 16.321], [4.843, 23.628, 16.196], [2.699, 24.206, 15.429], [4.186, 21.446, 15.659], [-0.063, 25.75, 16.897], [1.568, 28.474, 16.873], [2.015, 26.376, 16.07], [4.878, 29.113, 16.077], [2.665, 29.778, 15.418], [4.193, 26.959, 15.319], [4.083, 25.317, 13.568], [1.344, 25.301, 13.506], [2.686, 23.022, 13.49], [4.096, 20.733, 13.532], [0.016, 23.021, 13.466], [1.366, 20.73, 13.478], [2.683, 18.423, 13.555], [4.086, 16.104, 13.546], [0.002, 18.428, 13.487], [1.36, 16.13, 13.485], [2.664, 13.799, 13.532], [4.042, 11.561, 13.477], [0.013, 13.828, 13.46], [1.328, 11.523, 13.464], [2.686, 9.232, 13.459], [4.074, 6.928, 13.503], [-0.017, 9.266, 13.596], [1.345, 6.931, 13.575], [2.682, 4.619, 13.476], [4.067, 2.302, 13.488], [-0.012, 4.615, 13.542], [1.348, 2.298, 13.537], [2.699, -0.022, 13.496], [0.042, -0.014, 13.518], [0.0, 26.095, 11.316], [2.704, 26.095, 11.316], [4.055, 23.793, 11.316], [0.0, 21.49, 11.316], [1.352, 23.793, 11.316], [2.704, 21.49, 11.316], [4.055, 19.188, 11.316], [0.0, 16.885, 11.316], [1.352, 19.188, 11.316], [2.704, 16.885, 11.316], [4.055, 14.583, 11.316], [0.0, 12.28, 11.316], [1.352, 14.583, 11.316], [2.704, 12.28, 11.316], [4.055, 9.978, 11.316], [5.407, 7.675, 11.316], [1.352, 9.978, 11.316], [2.704, 7.675, 11.316], [4.055, 5.373, 11.316], [0.0, 3.07, 11.316], [1.352, 5.373, 11.316], [2.704, 3.07, 11.316], [4.055, 0.768, 11.316], [1.352, 0.768, 11.316], [1.352, 26.863, 9.15], [4.055, 26.863, 9.15], [0.0, 24.56, 9.15], [1.352, 22.258, 9.15], [2.704, 24.56, 9.15], [4.055, 22.258, 9.15], [0.0, 19.955, 9.15], [1.352, 17.653, 9.15], [2.704, 19.955, 9.15], [4.055, 17.653, 9.15], [0.0, 15.35, 9.15], [1.352, 13.048, 9.15], [2.704, 15.35, 9.15], [4.055, 13.048, 9.15], [0.0, 10.745, 9.15], [1.352, 8.443, 9.15], [2.704, 10.745, 9.15], [4.055, 8.443, 9.15], [0.0, 6.14, 9.15], [1.352, 3.838, 9.15], [2.704, 6.14, 9.15], [4.055, 3.838, 9.15], [0.0, 1.535, 9.15], [2.704, 1.535, 9.15], [2.704, 0.0, 7.0], [0.0, 0.0, 7.0], [1.352, 25.328, 7.0], [2.704, 23.025, 7.0], [4.055, 25.328, 7.0], [0.0, 23.025, 7.0], [1.352, 20.723, 7.0], [2.704, 18.42, 7.0], [4.055, 20.723, 7.0], [0.0, 18.42, 7.0], [1.352, 16.118, 7.0], [2.704, 13.815, 7.0], [4.055, 16.118, 7.0], [0.0, 13.815, 7.0], [1.352, 11.513, 7.0], [2.704, 9.21, 7.0], [4.055, 11.513, 7.0], [0.0, 9.21, 7.0], [1.352, 6.908, 7.0], [2.704, 4.605, 7.0], [4.055, 6.908, 7.0], [0.0, 4.605, 7.0], [1.352, 2.302, 7.0], [4.055, 2.302, 7.0]]}, "structure_after_dft": {"cell_A": [[5.407, 0.0, 0.0], [0.0, 27.63, 0.0], [0.0, 0.0, 24.06]], "symbols": ["S", "S", "Pd", "Pd", "S", "S", "S", "S", "Pd", "Pd", "S", "S", "S", "S", "Pd", "Pd", "S", "S", "S", "S", "Pd", "Pd", "S", "S", "S", "S", "Pd", "Pd", "S", "S", "Rh", "Rh", "Rh", "Rh", "Rh", "Rh", "Rh", "Rh", "Rh", "Rh", "Rh", "Rh", "Rh", "Rh", "Rh", "Rh", "Rh", "Rh", "Rh", "Rh", "Rh", "Rh", "Rh", "Rh", "Rh", "Rh", "Rh", "Rh", "Rh", "Rh", "Rh", "Rh", "Rh", "Rh", "Rh", "Rh", "Rh", "Rh", "Rh", "Rh", "Rh", "Rh", "Rh", "Rh", "Rh", "Rh", "Rh", "Rh", "Rh", "Rh", "Rh", "Rh", "Rh", "Rh", "Rh", "Rh", "Rh", "Rh", "Rh", "Rh", "Rh", "Rh", "Rh", "Rh", "Rh", "Rh", "Rh", "Rh", "Rh", "Rh", "Rh", "Rh", "Rh", "Rh", "Rh", "Rh", "Rh", "Rh", "Rh", "Rh", "Rh", "Rh", "Rh", "Rh", "Rh", "Rh", "Rh", "Rh", "Rh", "Rh", "Rh", "Rh", "Rh", "Rh", "Rh", "Rh"], "positions_A": [[0.077, 3.611, 16.987], [1.677, 6.394, 17.076], [2.206, 4.296, 16.226], [4.997, 7.009, 16.225], [2.701, 7.597, 15.314], [4.45, 4.882, 15.594], [0.138, 9.103, 17.032], [1.667, 11.907, 16.776], [2.217, 9.746, 16.134], [4.968, 12.561, 16.066], [2.809, 13.326, 15.696], [4.372, 10.349, 15.339], [-0.02, 14.702, 16.914], [1.556, 17.544, 17.078], [2.087, 15.417, 16.355], [4.844, 18.183, 16.386], [2.693, 18.765, 15.746], [4.21, 16.074, 15.761], [-0.092, 20.322, 17.064], [1.528, 23.022, 17.039], [2.012, 20.911, 16.317], [4.886, 23.63, 16.191], [2.78, 24.298, 15.327], [4.162, 21.477, 15.65], [-0.009, 25.708, 16.99], [1.52, 28.459, 16.945], [1.988, 26.4, 16.066], [4.888, 29.152, 16.071], [2.683, 29.847, 15.366], [4.158, 27.041, 15.277], [4.07, 25.321, 13.587], [1.334, 25.307, 13.5], [2.671, 23.017, 13.474], [4.111, 20.741, 13.536], [0.014, 23.022, 13.465], [1.37, 20.732, 13.471], [2.672, 18.428, 13.56], [4.092, 16.112, 13.562], [-0.001, 18.43, 13.466], [1.362, 16.129, 13.465], [2.664, 13.797, 13.542], [4.04, 11.564, 13.463], [0.005, 13.835, 13.444], [1.34, 11.532, 13.459], [2.684, 9.249, 13.494], [4.076, 6.939, 13.535], [-0.024, 9.281, 13.552], [1.359, 6.955, 13.54], [2.663, 4.629, 13.469], [4.065, 2.332, 13.507], [-0.028, 4.635, 13.537], [1.345, 2.318, 13.501], [2.703, -0.002, 13.533], [0.044, -0.004, 13.489], [0.0, 26.095, 11.301], [2.704, 26.095, 11.301], [4.055, 23.793, 11.301], [0.0, 21.49, 11.301], [1.352, 23.793, 11.301], [2.704, 21.49, 11.301], [4.055, 19.188, 11.301], [0.0, 16.885, 11.301], [1.352, 19.188, 11.301], [2.704, 16.885, 11.301], [4.055, 14.583, 11.301], [0.0, 12.28, 11.301], [1.352, 14.583, 11.301], [2.704, 12.28, 11.301], [4.055, 9.978, 11.301], [5.407, 7.675, 11.301], [1.352, 9.978, 11.301], [2.704, 7.675, 11.301], [4.055, 5.373, 11.301], [0.0, 3.07, 11.301], [1.352, 5.373, 11.301], [2.704, 3.07, 11.301], [4.055, 0.768, 11.301], [1.352, 0.768, 11.301], [1.352, 26.863, 9.151], [4.055, 26.863, 9.151], [0.0, 24.56, 9.151], [1.352, 22.258, 9.151], [2.704, 24.56, 9.151], [4.055, 22.258, 9.151], [0.0, 19.955, 9.151], [1.352, 17.653, 9.151], [2.704, 19.955, 9.151], [4.055, 17.653, 9.151], [0.0, 15.35, 9.151], [1.352, 13.048, 9.151], [2.704, 15.35, 9.151], [4.055, 13.048, 9.151], [0.0, 10.745, 9.151], [1.352, 8.443, 9.151], [2.704, 10.745, 9.151], [4.055, 8.443, 9.151], [0.0, 6.14, 9.151], [1.352, 3.838, 9.151], [2.704, 6.14, 9.151], [4.055, 3.838, 9.151], [0.0, 1.535, 9.151], [2.704, 1.535, 9.151], [2.704, 0.0, 7.004], [0.0, 0.0, 7.004], [1.352, 25.328, 7.004], [2.704, 23.025, 7.004], [4.055, 25.328, 7.004], [0.0, 23.025, 7.004], [1.352, 20.723, 7.004], [2.704, 18.42, 7.004], [4.055, 20.723, 7.004], [0.0, 18.42, 7.004], [1.352, 16.118, 7.004], [2.704, 13.815, 7.004], [4.055, 16.118, 7.004], [0.0, 13.815, 7.004], [1.352, 11.513, 7.004], [2.704, 9.21, 7.004], [4.055, 11.513, 7.004], [0.0, 9.21, 7.004], [1.352, 6.908, 7.004], [2.704, 4.605, 7.004], [4.055, 6.908, 7.004], [0.0, 4.605, 7.004], [1.352, 2.302, 7.004], [4.055, 2.302, 7.004]]}}, {"contact_thickness": "5 planes", "contact_strains": [0.0095, -0.0072], "area_A2": 149.4, "weight": 0.5, "values": {"electron_barrier_eV": 0.746, "hole_barrier_eV": 1.491, "work_function_of_slab_underside_eV": 5.255, "vacuum_level_change_on_adding_sheet_eV": -0.152, "rigid_work_of_separation_J_per_m2": 2.16, "spacing_between_outer_planes_A": 2.006}, "largest_force_eV_per_A": 0.033, "structure_from_learned_potential": {"cell_A": [[5.407, 0.0, 0.0], [0.0, 27.63, 0.0], [0.0, 0.0, 26.259]], "symbols": ["S", "S", "Pd", "Pd", "S", "S", "S", "S", "Pd", "Pd", "S", "S", "S", "S", "Pd", "Pd", "S", "S", "S", "S", "Pd", "Pd", "S", "S", "S", "S", "Pd", "Pd", "S", "S", "Rh", "Rh", "Rh", "Rh", "Rh", "Rh", "Rh", "Rh", "Rh", "Rh", "Rh", "Rh", "Rh", "Rh", "Rh", "Rh", "Rh", "Rh", "Rh", "Rh", "Rh", "Rh", "Rh", "Rh", "Rh", "Rh", "Rh", "Rh", "Rh", "Rh", "Rh", "Rh", "Rh", "Rh", "Rh", "Rh", "Rh", "Rh", "Rh", "Rh", "Rh", "Rh", "Rh", "Rh", "Rh", "Rh", "Rh", "Rh", "Rh", "Rh", "Rh", "Rh", "Rh", "Rh", "Rh", "Rh", "Rh", "Rh", "Rh", "Rh", "Rh", "Rh", "Rh", "Rh", "Rh", "Rh", "Rh", "Rh", "Rh", "Rh", "Rh", "Rh", "Rh", "Rh", "Rh", "Rh", "Rh", "Rh", "Rh", "Rh", "Rh", "Rh", "Rh", "Rh", "Rh", "Rh", "Rh", "Rh", "Rh", "Rh", "Rh", "Rh", "Rh", "Rh", "Rh", "Rh", "Rh", "Rh", "Rh", "Rh", "Rh", "Rh", "Rh", "Rh", "Rh", "Rh", "Rh", "Rh", "Rh", "Rh", "Rh", "Rh", "Rh", "Rh", "Rh", "Rh", "Rh", "Rh", "Rh", "Rh"], "positions_A": [[0.024, 3.574, 19.16], [1.678, 6.358, 19.184], [2.166, 4.235, 18.416], [4.967, 6.982, 18.397], [2.729, 7.584, 17.519], [4.387, 4.84, 17.769], [0.11, 9.1, 19.17], [1.671, 11.875, 18.991], [2.205, 9.726, 18.298], [4.974, 12.52, 18.272], [2.823, 13.262, 17.876], [4.375, 10.316, 17.586], [0.007, 14.663, 19.097], [1.578, 17.504, 19.259], [2.116, 15.372, 18.526], [4.866, 18.143, 18.587], [2.711, 18.733, 17.951], [4.243, 16.033, 17.95], [-0.069, 20.288, 19.258], [1.547, 23.03, 19.168], [2.043, 20.884, 18.523], [4.847, 23.616, 18.398], [2.703, 24.191, 17.636], [4.19, 21.436, 17.86], [-0.059, 25.74, 19.097], [1.572, 28.462, 19.071], [2.019, 26.365, 18.268], [4.883, 29.103, 18.272], [2.67, 29.768, 17.614], [4.196, 26.947, 17.517], [4.084, 25.316, 15.764], [1.344, 25.301, 15.7], [2.686, 23.022, 15.689], [4.096, 20.732, 15.733], [0.016, 23.02, 15.664], [1.367, 20.728, 15.676], [2.683, 18.42, 15.756], [4.086, 16.102, 15.745], [0.002, 18.426, 15.685], [1.36, 16.127, 15.684], [2.663, 13.796, 15.731], [4.042, 11.557, 15.676], [0.012, 13.825, 15.657], [1.328, 11.52, 15.661], [2.686, 9.23, 15.655], [4.074, 6.928, 15.703], [-0.017, 9.263, 15.792], [1.347, 6.93, 15.773], [2.682, 4.618, 15.672], [4.067, 2.301, 15.684], [-0.013, 4.615, 15.742], [1.349, 2.298, 15.735], [2.7, -0.023, 15.694], [0.042, -0.015, 15.716], [0.0, 26.095, 13.523], [2.704, 26.095, 13.523], [4.055, 23.793, 13.523], [0.0, 21.49, 13.523], [1.352, 23.793, 13.523], [2.704, 21.49, 13.523], [4.055, 19.188, 13.523], [0.0, 16.885, 13.523], [1.352, 19.188, 13.523], [2.704, 16.885, 13.523], [4.055, 14.583, 13.523], [0.0, 12.28, 13.523], [1.352, 14.583, 13.523], [2.704, 12.28, 13.523], [4.055, 9.978, 13.523], [5.407, 7.675, 13.523], [1.352, 9.978, 13.523], [2.704, 7.675, 13.523], [4.055, 5.373, 13.523], [0.0, 3.07, 13.523], [1.352, 5.373, 13.523], [2.704, 3.07, 13.523], [4.055, 0.768, 13.523], [1.352, 0.768, 13.523], [1.352, 26.863, 11.328], [4.055, 26.863, 11.328], [0.0, 24.56, 11.328], [1.352, 22.258, 11.328], [2.704, 24.56, 11.328], [4.055, 22.258, 11.328], [0.0, 19.955, 11.328], [1.352, 17.653, 11.328], [2.704, 19.955, 11.328], [4.055, 17.653, 11.328], [0.0, 15.35, 11.328], [1.352, 13.048, 11.328], [2.704, 15.35, 11.328], [4.055, 13.048, 11.328], [0.0, 10.745, 11.328], [1.352, 8.443, 11.328], [2.704, 10.745, 11.328], [4.055, 8.443, 11.328], [0.0, 6.14, 11.328], [1.352, 3.838, 11.328], [2.704, 6.14, 11.328], [4.055, 3.838, 11.328], [0.0, 1.535, 11.328], [2.704, 1.535, 11.328], [2.704, 0.0, 9.147], [0.0, 0.0, 9.147], [1.352, 25.328, 9.147], [2.704, 23.025, 9.147], [4.055, 25.328, 9.147], [0.0, 23.025, 9.147], [1.352, 20.723, 9.147], [2.704, 18.42, 9.147], [4.055, 20.723, 9.147], [0.0, 18.42, 9.147], [1.352, 16.118, 9.147], [2.704, 13.815, 9.147], [4.055, 16.118, 9.147], [0.0, 13.815, 9.147], [1.352, 11.513, 9.147], [2.704, 9.21, 9.147], [4.055, 11.513, 9.147], [0.0, 9.21, 9.147], [1.352, 6.908, 9.147], [2.704, 4.605, 9.147], [4.055, 6.908, 9.147], [0.0, 4.605, 9.147], [1.352, 2.302, 9.147], [4.055, 2.302, 9.147], [4.055, 0.768, 7.0], [1.352, 0.768, 7.0], [2.704, 26.095, 7.0], [4.055, 23.793, 7.0], [5.407, 26.095, 7.0], [1.352, 23.793, 7.0], [2.704, 21.49, 7.0], [4.055, 19.188, 7.0], [5.407, 21.49, 7.0], [1.352, 19.188, 7.0], [2.704, 16.885, 7.0], [4.055, 14.583, 7.0], [5.407, 16.885, 7.0], [1.352, 14.583, 7.0], [2.704, 12.28, 7.0], [4.055, 9.978, 7.0], [5.407, 12.28, 7.0], [1.352, 9.978, 7.0], [2.704, 7.675, 7.0], [4.055, 5.373, 7.0], [0.0, 7.675, 7.0], [1.352, 5.373, 7.0], [2.704, 3.07, 7.0], [0.0, 3.07, 7.0]]}, "structure_after_dft": {"cell_A": [[5.407, 0.0, 0.0], [0.0, 27.63, 0.0], [0.0, 0.0, 26.259]], "symbols": ["S", "S", "Pd", "Pd", "S", "S", "S", "S", "Pd", "Pd", "S", "S", "S", "S", "Pd", "Pd", "S", "S", "S", "S", "Pd", "Pd", "S", "S", "S", "S", "Pd", "Pd", "S", "S", "Rh", "Rh", "Rh", "Rh", "Rh", "Rh", "Rh", "Rh", "Rh", "Rh", "Rh", "Rh", "Rh", "Rh", "Rh", "Rh", "Rh", "Rh", "Rh", "Rh", "Rh", "Rh", "Rh", "Rh", "Rh", "Rh", "Rh", "Rh", "Rh", "Rh", "Rh", "Rh", "Rh", "Rh", "Rh", "Rh", "Rh", "Rh", "Rh", "Rh", "Rh", "Rh", "Rh", "Rh", "Rh", "Rh", "Rh", "Rh", "Rh", "Rh", "Rh", "Rh", "Rh", "Rh", "Rh", "Rh", "Rh", "Rh", "Rh", "Rh", "Rh", "Rh", "Rh", "Rh", "Rh", "Rh", "Rh", "Rh", "Rh", "Rh", "Rh", "Rh", "Rh", "Rh", "Rh", "Rh", "Rh", "Rh", "Rh", "Rh", "Rh", "Rh", "Rh", "Rh", "Rh", "Rh", "Rh", "Rh", "Rh", "Rh", "Rh", "Rh", "Rh", "Rh", "Rh", "Rh", "Rh", "Rh", "Rh", "Rh", "Rh", "Rh", "Rh", "Rh", "Rh", "Rh", "Rh", "Rh", "Rh", "Rh", "Rh", "Rh", "Rh", "Rh", "Rh", "Rh", "Rh", "Rh", "Rh", "Rh"], "positions_A": [[0.071, 3.594, 19.191], [1.677, 6.383, 19.28], [2.2, 4.284, 18.43], [4.999, 6.995, 18.418], [2.699, 7.582, 17.505], [4.448, 4.862, 17.8], [0.133, 9.092, 19.213], [1.674, 11.892, 18.988], [2.218, 9.731, 18.332], [4.974, 12.538, 18.28], [2.814, 13.304, 17.902], [4.377, 10.338, 17.545], [-0.014, 14.686, 19.12], [1.564, 17.524, 19.28], [2.095, 15.395, 18.558], [4.853, 18.162, 18.591], [2.7, 18.747, 17.952], [4.218, 16.054, 17.965], [-0.085, 20.304, 19.263], [1.541, 23.014, 19.231], [2.021, 20.894, 18.526], [4.892, 23.614, 18.399], [2.789, 24.275, 17.544], [4.17, 21.459, 17.86], [-0.005, 25.699, 19.19], [1.528, 28.447, 19.131], [1.997, 26.38, 18.266], [4.886, 29.135, 18.263], [2.674, 29.835, 17.562], [4.159, 27.021, 17.466], [4.075, 25.31, 15.789], [1.332, 25.298, 15.693], [2.667, 23.012, 15.671], [4.113, 20.734, 15.732], [0.016, 23.014, 15.662], [1.372, 20.721, 15.667], [2.673, 18.419, 15.756], [4.089, 16.101, 15.762], [-0.002, 18.421, 15.666], [1.36, 16.12, 15.657], [2.663, 13.789, 15.745], [4.04, 11.553, 15.659], [0.005, 13.825, 15.639], [1.343, 11.522, 15.647], [2.681, 9.236, 15.686], [4.084, 6.93, 15.733], [-0.02, 9.265, 15.761], [1.355, 6.935, 15.74], [2.657, 4.622, 15.665], [4.062, 2.325, 15.703], [-0.026, 4.62, 15.74], [1.337, 2.305, 15.705], [2.7, -0.012, 15.732], [0.047, -0.011, 15.688], [0.0, 26.095, 13.508], [2.704, 26.095, 13.508], [4.055, 23.793, 13.508], [0.0, 21.49, 13.508], [1.352, 23.793, 13.508], [2.704, 21.49, 13.508], [4.055, 19.188, 13.508], [0.0, 16.885, 13.508], [1.352, 19.188, 13.508], [2.704, 16.885, 13.508], [4.055, 14.583, 13.508], [0.0, 12.28, 13.508], [1.352, 14.583, 13.508], [2.704, 12.28, 13.508], [4.055, 9.978, 13.508], [5.407, 7.675, 13.508], [1.352, 9.978, 13.508], [2.704, 7.675, 13.508], [4.055, 5.373, 13.508], [0.0, 3.07, 13.508], [1.352, 5.373, 13.508], [2.704, 3.07, 13.508], [4.055, 0.768, 13.508], [1.352, 0.768, 13.508], [1.352, 26.863, 11.325], [4.055, 26.863, 11.325], [0.0, 24.56, 11.325], [1.352, 22.258, 11.325], [2.704, 24.56, 11.325], [4.055, 22.258, 11.325], [0.0, 19.955, 11.325], [1.352, 17.653, 11.325], [2.704, 19.955, 11.325], [4.055, 17.653, 11.325], [0.0, 15.35, 11.325], [1.352, 13.048, 11.325], [2.704, 15.35, 11.325], [4.055, 13.048, 11.325], [0.0, 10.745, 11.325], [1.352, 8.443, 11.325], [2.704, 10.745, 11.325], [4.055, 8.443, 11.325], [0.0, 6.14, 11.325], [1.352, 3.838, 11.325], [2.704, 6.14, 11.325], [4.055, 3.838, 11.325], [0.0, 1.535, 11.325], [2.704, 1.535, 11.325], [2.704, 0.0, 9.15], [0.0, 0.0, 9.15], [1.352, 25.328, 9.15], [2.704, 23.025, 9.15], [4.055, 25.328, 9.15], [0.0, 23.025, 9.15], [1.352, 20.723, 9.15], [2.704, 18.42, 9.15], [4.055, 20.723, 9.15], [0.0, 18.42, 9.15], [1.352, 16.118, 9.15], [2.704, 13.815, 9.15], [4.055, 16.118, 9.15], [0.0, 13.815, 9.15], [1.352, 11.513, 9.15], [2.704, 9.21, 9.15], [4.055, 11.513, 9.15], [0.0, 9.21, 9.15], [1.352, 6.908, 9.15], [2.704, 4.605, 9.15], [4.055, 6.908, 9.15], [0.0, 4.605, 9.15], [1.352, 2.302, 9.15], [4.055, 2.302, 9.15], [4.055, 0.768, 7.006], [1.352, 0.768, 7.006], [2.704, 26.095, 7.006], [4.055, 23.793, 7.006], [5.407, 26.095, 7.006], [1.352, 23.793, 7.006], [2.704, 21.49, 7.006], [4.055, 19.188, 7.006], [5.407, 21.49, 7.006], [1.352, 19.188, 7.006], [2.704, 16.885, 7.006], [4.055, 14.583, 7.006], [5.407, 16.885, 7.006], [1.352, 14.583, 7.006], [2.704, 12.28, 7.006], [4.055, 9.978, 7.006], [5.407, 12.28, 7.006], [1.352, 9.978, 7.006], [2.704, 7.675, 7.006], [4.055, 5.373, 7.006], [0.0, 7.675, 7.006], [1.352, 5.373, 7.006], [2.704, 3.07, 7.006], [0.0, 3.07, 7.006]]}}], "notes_on_the_results": {"notes": ["a bond in the sheet has changed by over 10%, so the barriers only say where the free sheet's edges would lie"]}, "run_times": ["starting structure from the learned potential PET-MAD, 2 runs (126 to 150 atoms): 93 to 115 s each on 16 vCPUs (AMD EPYC).", "r²SCAN+rVV10 relaxation in our DFT code, 2 runs (126 to 150 atoms): 1,472 to 1,741 s each on 60 vCPUs (AMD EPYC).", "r²SCAN+rVV10 single point in our DFT code, 2 runs (126 to 150 atoms): 347 to 379 s each on 60 vCPUs (AMD EPYC).", "r²SCAN+rVV10 single points on the whole and its two parts in our DFT code, 2 runs (126 to 150 atoms): 465 to 714 s each on 60 vCPUs (AMD EPYC)."]}